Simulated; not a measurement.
{"formula": "Sc12ZnAl3", "space_group": "P4/mmm", "property": "a calculation that gave no result", "of": {"calculation": "magnetocrystalline anisotropy", "settings": {"functional": "r2SCAN", "self-consistent": false}}, "method": {"name": "magnetocrystalline anisotropy, for the crystal as relaxed in r²SCAN", "program": "dft"}, "notes": ["The remaining notes are on the crystal's structure and ground state.", "r²SCAN can give a metal moments that are too large, or that the real one lacks, and can choose the wrong order."], "caution": "The crystal's structure or ground state is in some doubt; see the notes after the results.", "structure": {"cell": {"a": 4.431, "c": 17.7}, "sites": [["Sc", "1a", 0, 0, 0], ["Sc", "1b", 0, 0, 0.5], ["Sc", "2g", 0, 0, 0.2481], ["Sc", "4i", 0, 0.5, 0.1236], ["Sc", "4i", 0, 0.5, 0.3745], ["Zn", "1c", 0.5, 0.5, 0], ["Al", "1d", 0.5, 0.5, 0.5], ["Al", "2h", 0.5, 0.5, 0.2481]], "relaxed_in": "r²SCAN", "starting_structure": "a calculated one from the Alexandria database"}, "ground_state": {"method": "r²SCAN", "program": "dft", "energy_above_hull_meV_per_atom": 55, "magnetic_order": "ferromagnetic", "kind_of_order_is_decided_in_this_method": false}, "notes_on_the_results": {"notes": ["The anisotropy is not settled, since the spins' response to spin–orbit coupling could not be solved.", "The remaining notes are on the crystal's structure and ground state.", "The magnetic order is undecided, since the lowest states are too close to rank with confidence."]}, "run_times": {"this_calculation": ["r²SCAN single point with force-theorem magnetic anisotropy, stopped by an error (16 atoms, 144 k-points, spin-polarised): 57 s on 16 vCPUs (AMD EPYC)."]}}